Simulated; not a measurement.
{"formula": "Ba2Pd4GeAs3", "space_group": "P-4m2", "property": "optical response and colour of a metal", "method": {"name": "r²SCAN", "program": "dft", "known_error": "In our tests on 21 metals, its reflectance near 633 nm missed the measured one by 4 percentage points in the median, but by 19 to 28 in copper, TiN and AuAl₂, and in an earlier test by 38 in VN."}, "notes": ["The spectrum is that of independent particles, without local fields or spin–orbit coupling. The free electrons' damping isn't calculated, but taken as 0.1 eV. The transitions between bands are smeared by 0.1 eV, and their lifetimes, which would smooth peaks and dips, are left out.", "A reflectance is a flat surface's at normal incidence, and the colour is that of its mirror reflection in daylight. They and ε are means over polarisations. The film is free-standing and has that mean ε, and the sunlight is AM1.5G. The sphere is far smaller than the wavelength, and a value for a range is a mean over photon energy. The dip is the lowest clear local minimum from 390 to 750 nm, and its place is only rough.", "The lowest plasmon is taken as the first energy at which ε₁ rises through zero with an ε₂ under 2, or under 5 if that zero is sharp. The strongest peak of energy loss can lie far higher. Over 8 eV ε₁ often grazes zero, so the plasmon can be many eV wide, and another zero could have counted. Its energy hasn't been tested against measurement."], "structure": {"cell": {"a": 4.521, "c": 10.311}, "sites": [["Ba", "2g", 0, 0.5, 0.25], ["Pd", "1a", 0, 0, 0], ["Pd", "1b", 0.5, 0.5, 0], ["Pd", "2g", 0, 0.5, 0.6186], ["Ge", "1c", 0.5, 0.5, 0.5], ["As", "1d", 0, 0, 0.5], ["As", "2g", 0, 0.5, 0.8758]], "relaxed_in": "r²SCAN", "starting_structure": "a calculated one from the Alexandria database"}, "values": {"unscreened_plasma_energy_of_free_electrons_eV": 3.98, "least_unscreened_plasma_energy_over_polarisations_eV": 2.09, "polarisation_of_plasmon_and_onset": "across c", "lowest_plasmon_eV": 12.56, "interband_onset_eV": null, "reflectance_percent": {"450 nm": 23, "550 nm": 54, "633 nm": 60, "650 nm": 61}, "permittivity_at_633_nm": {"ε1": -6.5, "ε2": 9.0}, "dip_in_reflectance": {"wavelength_nm": 460, "reflectance_percent": 22}, "interband_ε2": {"0.5 eV": 82, "0.75 eV": 33, "1 eV": 26, "1.25 eV": 21, "1.5 eV": 15, "2 eV": 8.4, "3 eV": 5.2, "5 eV": 7.0}, "plasmonic_quality_−ε1/ε2_at_633_nm": 0.72, "colour_CIELAB": {"L*": 77, "a*": 1, "b*": 36, "C*": 36}, "sunlight_absorbed_by_an_opaque_piece_percent": 42, "daylight_through_a_10_nm_film_percent": 54, "width_of_hyperbolic_range_eV": 0.0, "absorption_of_a_small_sphere_in_water_um2_per_um3": {"400 to 700 nm": 30, "700 to 1350 nm": 6.9}, "mean_interband_ε2_from_800_to_2500_nm": 30}, "ground_state": {"method": "r²SCAN", "program": "dft", "energy_above_hull_meV_per_atom": 53, "magnetic_order": "none"}, "notes_on_the_results": {"notes": ["The free electrons' plasma energy is 3.98 eV (4.6 across c and 2.1 along c). The plasmon is given for light polarised across c, where the crystal conducts best. That polarisation's ε₁ first rises through zero at 2.55 eV, but with an ε₂ of 4.7 that is too damped to count as a plasmon. With such a loss a zero counts only if its width is under a fifth of its energy, and this one's width is 0.76 eV. The lowest zero that is sharp, or has little loss, is the plasmon at 12.56 eV. By axis, the lowest plasmons are: none under 8 eV (a zero at 2.55 eV is too damped) across c and 2.51 eV (a zero at 0.13 eV is too damped) along c.", "Up to 8 eV, the mean ε₂ of the transitions between bands has local peaks of 7.9 at 3.4 eV and 6.6 at 7.5 eV. For light polarised across c, the ε₂ of the transitions between bands is already over 1 at 0.3 eV, the lowest energy that is looked at, so no onset is given. A clear window, in which it stays under 1 just above the plasmon, is looked for only where the plasmon lies under 5 eV.", "At 633 nm, depending on the polarisation, it reflects 58% across c and 65% along c, a contrast of 7 points.", "Between 0.5 and 5 eV, a small sphere of it in water absorbs with its most prominent peak at 2.34 eV, where its cross-section for each volume is 54 μm² per μm³ and ε is −2.3 + 3.1i for the polarisation that absorbs most. The sphere's plasmon needs ε₁ near −3.5 and a small ε₂.", "From 6.20 eV to 6.52 eV, ε₁ is negative for one polarisation and positive for another, and that is the widest of several such stretches. But to count as hyperbolic it has to be larger in size than ε₂ in both, and no such range is 0.05 eV wide. Within that stretch it comes nearest at 6.32 eV, where ε is 0.87 + 6.0i across c and −0.09 + 5.6i along c."]}, "run_times": {"this_property": ["r²SCAN single point with independent-particle optics (10 atoms, 294 k-points, 147-point k-mesh for the optics, 169 bands, k·p interpolation between the k-points): 2.2 min on 4 vCPUs (AMD EPYC)."]}}